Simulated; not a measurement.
{"title": "Ligand's removal by a hydrogen atom, on θ-TaN(0001), with a full layer of NH in the places of the next N: first TaCl₅ binds at N–H and loses Cl as HCl; and in this step an H atom takes the grafted group's Cl, as HCl", "sort": "ligand's removal by a hydrogen atom", "process": "Steps of this sort occur in a plasma's half-cycle of atomic layer deposition. These molecules and this surface are one of many combinations that were calculated for comparison, and need not be a working process.", "equation": "N–TaCl₄* + H → N–TaCl₃* + HCl", "notation": "A star marks what is bound to the surface. The atoms before a grafted atom count the surface's hydrogens that its ligands have taken, and it may be bonded to more.", "surface": "θ-TaN(0001), with a full layer of NH in the places of the next N, carrying the product of N–H* + TaCl₅ → N–TaCl₄* + HCl. Its Ta atom is bonded to one N of the face's own", "molecules": ["TaCl₅, tantalum pentachloride", "H, hydrogen atom", "HCl, hydrogen chloride"], "series": [{"series": "on several surfaces: first TaCl₅ binds at X–H and loses Cl as HCl; and in this step an H atom takes the grafted group's Cl, as HCl", "what_changes": "the surface", "here": "θ-TaN(0001), with a full layer of NH in the places of the next N"}, {"series": "on θ-TaN(0001), with a full layer of NH in the places of the next N: first TaL₅ binds at N–H and loses L as HL; and in this step an H atom takes the grafted group's L, as HL", "what_changes": "the ligand L", "here": "Cl"}], "method": {"slab": "The slab was cut from the bulk crystal, with 7 atomic layers, and Ta outermost on both sides. The lowest 3 are held at the bulk's places. The cell has r²SCAN+rVV10's own lattice constants. θ-TaN has the structure of WC, and isn't the usual hexagonal phase, ε. Barrier films are mostly cubic or amorphous. The full, ordered layer is an idealised ending. For this record DFT relaxed all but the 36 held atoms of the slab's 112 (Ta₄₉N₄₈H₁₁Cl₄), in a periodic cell of 10.15 by 10.15 Å at 120° (0.89 nm²) that is 27.5 Å high.", "dft": "Plane-wave PAW DFT in our DFT code, with a cutoff of 510 eV (around which the plane waves fade out), a 3×3 mesh of k-points shifted from Γ by 0.5 and 0.5 of a step, Gaussian smearing of 0.2 eV and a dipole correction. Each gas is one molecule in a box, at the same cutoff. Structures were converged on r²SCAN+rVV10's own forces, to 0.03 eV/Å unless a doubt says otherwise, by our optimiser, in which a learned potential only chooses the next point. Each energy is then a single point with a search for lower electronic states, magnetic ones included. The values in rev-vdW-DF2 and RPBE are such single points on r²SCAN+rVV10's structures, and not those methods' own minima or saddles. RPBE has no dispersion term, so can put a state that dispersion binds, as it does a large adsorbed molecule, far too high.", "search": "The radical was set down by rule at the 2 most open sites, and the path was sought in DFT from there, with no wider search. Each saddle has a negative curvature in DFT, and was followed down on both sides. Another path, or another reaction altogether, may exist.", "zero_point_terms": "They are harmonic, from the vibrations of 7 atoms at and around the reacting bonds, with all the others held. Each is for r²SCAN+rVV10's own states, and needn't suit a method whose value is between others.", "warnings": "The optimiser's points go through the program's interface for dynamics, which can warn of a trajectory's energy whenever the search jumps to an unrelated structure. A real change of electronic state at a given structure shows against its single point, and is then listed as a doubt."}, "known_errors": ["This sort of step hasn't been checked against measurements. Where 17 of our saddles' energies from the gas were set against experiments, mostly for small molecules on silicon and metals, r²SCAN+rVV10 was off by 0.38 eV on average (70% of their mean size), and too low in 16. On the same structures the error was 0.30 eV (55%) in rev-vdW-DF2, 0.28 eV (51%) in RPBE.", "On our structures, mostly of non-metals, VASP's single points repeated 133 of r²SCAN+rVV10's barriers to 0.008 eV on average (1% of their mean size), and 159 reaction energies to 0.012 eV (1%). A finer k-mesh moved such values by under 0.01 eV on average (under 1%), and by 0.17 eV at most.", "Energies are electronic ones, extrapolated to no smearing, with no zero-point, thermal or entropy terms and no spin–orbit coupling. They hold for this slab and coverage, and the slab's size wasn't varied for this case."], "doubts": ["Some of these results are doubtful; see the notes after them."], "reacting_bonds": {"site_and_mechanism": "at the ligand's Cl", "bonds_to_form": ["H113–Cl110"], "bonds_free_to_break_or_stay": ["Ta108–Cl110"]}, "outcome": "One saddle was found on the path. The path's largest rise is from the path's end to the products apart.", "values": [{"quantity": "barrier", "definition": "The energy of the saddle less that of the path's start.", "eV": {"r²SCAN+rVV10": 0.15, "rev-vdW-DF2": 0.05, "RPBE": 0.08}, "agreement": "The slab's 2 methods with dispersion span 0.10 eV, or 67% of r²SCAN+rVV10's value.", "zero_point_term_to_add_eV": {"r²SCAN+rVV10": 0.01}}, {"quantity": "saddle's energy from the gas", "definition": "The energy of the saddle less that of the reactants apart. It's negative where the saddle lies below the gas's level.", "eV": {"r²SCAN+rVV10": 0.0, "rev-vdW-DF2": -0.11, "RPBE": 0.16}, "agreement": "The slab's 2 methods with dispersion span 0.11 eV.", "zero_point_term_to_add_eV": {"r²SCAN+rVV10": 0.04}}, {"quantity": "reverse barrier", "definition": "The energy of the saddle less that of the path's end.", "eV": {"r²SCAN+rVV10": 3.09, "rev-vdW-DF2": 3.02, "RPBE": 2.97}, "agreement": "The slab's 2 methods with dispersion span 0.07 eV, or 2% of r²SCAN+rVV10's value.", "zero_point_term_to_add_eV": {"r²SCAN+rVV10": -0.16}}, {"quantity": "largest rise", "definition": "Each method's own largest rise from one state to a later one, between the reactants and the products, among the states that it calculated. In r²SCAN+rVV10 it's from the path's end to the products apart.", "eV": {"r²SCAN+rVV10": 0.57, "rev-vdW-DF2": 0.53, "RPBE": 0.16}, "agreement": "The slab's 2 methods with dispersion span 0.04 eV, or 7% of r²SCAN+rVV10's value.", "zero_point_term_to_add_eV": {"r²SCAN+rVV10": -0.04}}, {"quantity": "adsorption energy", "definition": "The energy of the path's start less that of the reactants apart. It's negative where the gas binds, before it reacts. That state is only where the aimed path led, and no other place was searched.", "eV": {"r²SCAN+rVV10": -0.15, "rev-vdW-DF2": -0.16, "RPBE": 0.08}, "agreement": "The slab's 2 methods with dispersion agree on the sign, and span 0.01 eV, or 7% of r²SCAN+rVV10's value. RPBE, without dispersion, has the opposite sign to r²SCAN+rVV10.", "zero_point_term_to_add_eV": {"r²SCAN+rVV10": 0.03}}, {"quantity": "reaction energy"}, {"quantity": "reaction energy before anything leaves"}, {"quantity": "desorption energy of what leaves", "definition": "The energy of the products apart less that of the path's end. It includes the surface's relaxation afterwards, and no barrier to it was searched for.", "eV": {"r²SCAN+rVV10": 0.57, "rev-vdW-DF2": 0.53, "RPBE": 0.14}, "agreement": "The slab's 2 methods with dispersion agree on the sign, and span 0.04 eV, or 7% of r²SCAN+rVV10's value. RPBE, without dispersion, has the same sign as r²SCAN+rVV10.", "zero_point_term_to_add_eV": {"r²SCAN+rVV10": -0.04}}], "rate_constants": {"about": "log₁₀ of rates in s⁻¹ over one saddle at one site, by harmonic transition-state theory. Each takes its method's energies, and r²SCAN+rVV10's quantum vibrations of the atoms that the zero-point terms cover, with those under 50 cm⁻¹ raised to that. The spread is that of the methods with dispersion. It isn't the whole error, since tunnelling, other paths, anharmonic motion and the other atoms' entropy are left out. None is given where a barrier is too low for the theory, or from a molecule that the method binds by under 3kT. They haven't been checked against measurements, and aren't rates of growth or etching.", "tables": [{"of": "From the gas over the saddle. It's for a free site and an ideal gas at 1 Torr, and holds while adsorbed molecules mostly desorb again. None is given where they would mostly fill the site.", "rates": [{"celsius": 100, "log10_per_second": {"r²SCAN+rVV10": 5.0, "rev-vdW-DF2": null, "RPBE": 2.8}}, {"celsius": 200, "log10_per_second": {"r²SCAN+rVV10": 5.1, "rev-vdW-DF2": null, "RPBE": 3.4}}, {"celsius": 300, "log10_per_second": {"r²SCAN+rVV10": 5.1, "rev-vdW-DF2": null, "RPBE": 3.7}}, {"celsius": 400, "log10_per_second": {"r²SCAN+rVV10": 5.2, "rev-vdW-DF2": null, "RPBE": 4.0}}]}, {"of": "From the path's start over the saddle. The molecule can desorb instead, so this doesn't rank gases by how readily they react. Another stretch of the step rises by more than this barrier, so the whole step can be slower.", "rates": [{"celsius": 100, "log10_per_second": {"r²SCAN+rVV10": 10.0, "rev-vdW-DF2": 11.3, "RPBE": null}, "spread_in_decades": 1.3}, {"celsius": 200, "log10_per_second": {"r²SCAN+rVV10": null, "rev-vdW-DF2": 11.5, "RPBE": null}}]}, {"of": "Backwards from the path's end over the saddle. The molecule can desorb instead, so this doesn't rank gases by how readily they react.", "rates": [{"celsius": 100, "log10_per_second": {"r²SCAN+rVV10": -26.8, "rev-vdW-DF2": -25.9, "RPBE": null}, "spread_in_decades": 0.9}, {"celsius": 200, "log10_per_second": {"r²SCAN+rVV10": -18.3, "rev-vdW-DF2": -17.6, "RPBE": null}, "spread_in_decades": 0.7}, {"celsius": 300, "log10_per_second": {"r²SCAN+rVV10": -12.8, "rev-vdW-DF2": -12.2, "RPBE": null}, "spread_in_decades": 0.6}, {"celsius": 400, "log10_per_second": {"r²SCAN+rVV10": -8.9, "rev-vdW-DF2": -8.4, "RPBE": null}, "spread_in_decades": 0.5}]}]}, "notes": ["A separate search over sites and conformers found no product of this equation alone that lies more than 0.05 eV below this path's.", "In rev-vdW-DF2 the atoms' moments differ much from r²SCAN+rVV10's in the surface before the step, the path's start, the saddle, the path's end and the surface after the step.", "In RPBE the atoms' moments differ much from r²SCAN+rVV10's in the surface before the step, the path's start, the saddle, the path's end and the surface after the step."], "states": {"about": "All of these are r²SCAN+rVV10's, unless a key names another method. An atom's number is its place in the cell, and a bonded neighbour is any atom within about 1.3 times the sum of the covalent radii, which at a saddle can be a mere contact. Energies count from the surface before the step, with any arriving gas far away. An imaginary wavenumber is from DFT's curvature along a direction that the optimiser's model gave, so its size is a lower limit. Stiff vibrations are the harmonic ones above 1300 cm⁻¹, of the atoms around the reacting bonds alone. Atoms' moments are Hirshfeld's. Where a molecule has no bound empty level, its LUMO is a state of its box. A d band's centre is taken from 10 eV below the Fermi level to 5 eV above. The dipole is the whole cell's, and is positive where its positive end is on top.", "in_order": [{"state": "the surface before the step", "is": "a minimum", "lengths_Å": {"Ta108–Cl110": 2.36}, "bonded_neighbours_Å": {"Ta108": "N85 1.87, Cl109 2.36, Cl110 2.36, Cl112 2.37, Cl111 2.38", "Cl110": "Ta108 2.36"}, "bader_charges_e": {"Ta108": 2.53, "Cl110": -0.59}, "moments_muB": {"cell": -0.03, "Ta108": 0.0, "Cl110": 0.0}, "work_function_eV": 5.02, "d_band_centres_from_the_fermi_level_eV": {"Ta108": -0.03}, "dipole_e_Å": 0.11}, {"state": "the arriving gas", "is": "an atom of H", "bonded_neighbours_Å": {"H113": "none"}, "bader_charges_e": {"H113": 0.0}, "moments_muB": {"molecule": 1.0, "H113": 1.0}}, {"state": "the path's start", "is": "a minimum", "energy_eV": -0.15, "lengths_Å": {"H113–Cl110": 3.16, "Ta108–Cl110": 2.36}, "bonded_neighbours_Å": {"Ta108": "N85 1.87, Cl110 2.36, Cl109 2.36, Cl112 2.37, Cl111 2.38", "Cl110": "Ta108 2.36", "H113": "none"}, "bader_charges_e": {"Ta108": 2.53, "Cl110": -0.59, "H113": -0.01}, "moments_muB": {"cell": 1.67, "Ta108": 0.01, "Cl110": 0.02, "H113": 0.8}, "work_function_eV": 5.05, "dipole_e_Å": 0.09}, {"state": "the saddle", "is": "a saddle", "energy_eV": 0.0, "lengths_Å": {"H113–Cl110": 1.76, "Ta108–Cl110": 2.39}, "angles_deg": {"Ta108–Cl110–H113": 109}, "imaginary_wavenumber_per_cm": 837, "bonded_neighbours_Å": {"Ta108": "N85 1.87, Cl109 2.36, Cl111 2.37, Cl110 2.39, Cl112 2.39", "Cl110": "Ta108 2.39", "H113": "none"}, "bader_charges_e": {"Ta108": 2.45, "Cl110": -0.49, "H113": 0.03}, "moments_muB": {"cell": 1.64, "Ta108": 0.23, "Cl110": 0.14, "H113": 0.5}, "work_function_eV": 4.95, "dipole_e_Å": 0.14}, {"state": "the path's end", "is": "a minimum", "energy_eV": -3.09, "lengths_Å": {"H113–Cl110": 1.33, "Ta108–Cl110": 4.56}, "stiff_vibrations_per_cm": [2256], "bonded_neighbours_Å": {"Ta108": "N85 1.93, N104 2.12, N102 2.13, Cl112 2.38, Cl109 2.39, Cl111 2.58", "Cl110": "H113 1.33", "H113": "Cl110 1.33"}, "bader_charges_e": {"Ta108": 2.55, "Cl110": -0.42, "H113": 0.38}, "moments_muB": {"cell": -0.73, "Ta108": 0.0, "Cl110": 0.0, "H113": 0.0}, "work_function_eV": 5.74, "dipole_e_Å": -0.25, "other_bonds_since_the_reactants": "N102–Ta108 and N104–Ta108 formed"}, {"state": "the surface after the step", "is": "a minimum", "bonded_neighbours_Å": {"Ta108": "N85 1.95, N104 2.13, N102 2.13, Cl112 2.39, Cl109 2.39, Cl111 2.51"}, "bader_charges_e": {"Ta108": 2.56}, "moments_muB": {"cell": -0.71, "Ta108": 0.0}, "work_function_eV": 5.62, "cell's_moment_by_method_muB": {"r²SCAN+rVV10": 0.7, "rev-vdW-DF2": 0.0, "RPBE": 0.2}, "dipole_e_Å": -0.19, "other_bonds_since_the_reactants": "N102–Ta108 and N104–Ta108 formed"}, {"state": "the leaving gas", "is": "a molecule of HCl", "lengths_Å": {"H113–Cl110": 1.28}, "stiff_vibrations_per_cm": [2970], "bonded_neighbours_Å": {"Cl110": "H113 1.28", "H113": "Cl110 1.28"}, "bader_charges_e": {"Cl110": -0.29, "H113": 0.29}, "homo_lumo_gap_eV": {"r²SCAN+rVV10": 7.77}}]}, "structures": {"about": "Positions in Å of the reacting groups and the atoms that hold them, with the vacuum along +z. The slab is periodic in its plane, so two bonded atoms may be printed a cell apart. The minima and saddles are r²SCAN+rVV10's.", "the path's start": "N85 -1.69 5.86 16.10; N102 -4.27 4.38 15.86; N104 -4.25 7.34 15.84; Ta108 -1.72 5.82 17.97; Cl109 0.19 4.73 18.84; Cl110 -3.63 6.90 18.84; Cl111 -2.84 3.85 18.70; Cl112 -0.60 7.79 18.69; H113 -5.89 4.73 18.41", "the saddle": "N85 -1.69 5.85 16.09; N102 -4.26 4.38 15.86; N104 -4.25 7.35 15.84; Ta108 -1.70 5.81 17.96; Cl109 0.28 4.86 18.84; Cl110 -3.71 6.75 18.85; Cl111 -2.74 3.81 18.71; Cl112 -0.72 7.85 18.71; H113 -4.90 5.47 19.02", "the path's end": "N85 -1.66 5.86 15.96; N102 -4.19 4.43 16.01; N104 -4.19 7.29 16.02; Ta108 -3.15 5.86 17.19; Cl109 -2.39 4.13 18.65; Cl110 -5.70 9.17 19.00; Cl111 -5.25 5.87 18.68; Cl112 -2.31 7.52 18.67; H113 -5.48 7.86 19.00"}, "notes_on_the_results": {"doubts": ["The program warned of the electronic state or energy of the surface before the step (unconfirmed state).", "The single point of the path's end has a force of 0.11 eV/Å, where the run that made its structure had 0.02.", "The program warned of the electronic state or energy of the path's end (changed order, unconfirmed state).", "The program warned of the electronic state or energy of the surface after the step (unconfirmed state)."]}, "run_times": ["search for the lowest product with the learned potential PET-MAD and D3(BJ), 2 runs (113 to 114 atoms): 278 to 321 s each on 16 vCPUs (AMD EPYC, Intel Xeon).", "first guesses at the step's saddles with the learned potential PET-MAD and D3(BJ) (114 atoms): 328 s on 16 vCPUs (AMD EPYC).", "relaxations with a learned potential, and not DFT (112 atoms): 33 s on one shared H100.", "checks of the proposed structures with the learned potential PET-MAD and D3(BJ) (114 atoms): 18 s on 8 vCPUs (AMD EPYC).", "r²SCAN+rVV10 relaxation in our DFT code, with the learned potential PET-MAD choosing the steps, 5 runs (108 to 112 atoms): 125 to 5,513 s each on 16 vCPUs (AMD EPYC).", "r²SCAN+rVV10 single point in our DFT code, with a search for lower electronic states, 5 runs (108 to 112 atoms): 4,977 to 8,436 s each on 16 vCPUs (AMD EPYC, Intel Xeon).", "r²SCAN+rVV10 relaxation of a molecule in our DFT code, with the learned potential PET-MAD choosing the steps, 3 runs (1 to 6 atoms): 18 to 35 s each on 8 vCPUs (AMD EPYC).", "r²SCAN+rVV10 single point of a molecule in our DFT code, with a search for lower electronic states, 3 runs (1 to 6 atoms): 18 to 34 s each on 8 vCPUs (AMD EPYC, AMD EPYC 9755).", "r²SCAN+rVV10 relaxation in our DFT code, with the learned potential PET-MAD choosing the steps, 4 runs (111 to 112 atoms): 3,096 to 5,963 s each on 32 vCPUs (AMD EPYC, Intel Xeon).", "r²SCAN+rVV10 single point in our DFT code, with a search for lower electronic states, 7 runs (111 to 113 atoms): 2,786 to 13,269 s each on 32 vCPUs (AMD EPYC, Intel Xeon).", "r²SCAN+rVV10 search for saddles and their ends in our DFT code, with the learned potential PET-MAD choosing the steps (113 atoms): 18,802 s on 32 vCPUs (AMD EPYC).", "rev-vdW-DF2 single point of a molecule in our DFT code, with a search for lower electronic states, 2 runs (1 to 2 atoms): 10 to 12 s each on 8 vCPUs (AMD EPYC).", "RPBE single point of a molecule in our DFT code, with a search for lower electronic states, 2 runs (1 to 2 atoms): 7 s each on 8 vCPUs (AMD EPYC).", "rev-vdW-DF2 single point in our DFT code, with a search for lower electronic states (112 atoms): 301 s on 32 vCPUs (AMD EPYC).", "RPBE single point in our DFT code, with a search for lower electronic states (112 atoms): 481 s on 32 vCPUs (AMD EPYC).", "rev-vdW-DF2 single points on 4 structures in our DFT code, with a search for lower electronic states (113 atoms): 3,893 s on 32 vCPUs (Intel Xeon).", "RPBE single points on 4 structures in our DFT code, with a search for lower electronic states (113 atoms): 3,769 s on 32 vCPUs (Intel Xeon).", "r²SCAN+rVV10 force constants by finite differences in our DFT code, 5 runs (111 to 113 atoms): 3,278 to 4,576 s each on 32 vCPUs (AMD EPYC, Intel Xeon).", "r²SCAN+rVV10 force constants by finite differences in our DFT code, 2 runs (1 to 2 atoms): 24 to 25 s each on 8 vCPUs (AMD EPYC)."]}